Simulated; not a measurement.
{"formula": "Ca4NiCo3Si8O24", "space_group": "P1", "property": "refractive index and optical absorption", "method": {"name": "r²SCAN+U by independent particles, moved to HSE06's gap, without excitons, local fields, phonons or spin–orbit coupling", "program": "dft", "known_error": "We have no test on magnets, and in our tests on 54 other crystals with direct gaps over 1.2 eV, it missed the refractive index measured below the gap by 3% on average."}, "notes": ["In a magnet one shift for all transitions is crude, and those within an ion's own shell, which colour many such crystals, are missing.", "The onsets share the error of HSE06's gap. In our tests on 44 magnetic insulators of 3d metals, HSE06 missed the measured gap, mostly an edge of absorption, by 0.7 eV on average, and was usually too wide.", "The remaining notes are on the crystal's structure and ground state.", "In our tests on oxides, the gap in r²SCAN with a U missed measured ones by 0.5 eV on average, and was about as often too wide as too narrow.", "r²SCAN+U can choose the wrong magnetic order, or give one to a crystal that really has none."], "caution": "Some of these results are doubtful; see the notes after them.", "structure": {"cell": {"a": 5.258, "b": 6.63, "c": 13.252, "alpha": 90.74, "beta": 101.34, "gamma": 101.54}, "sites": [["Ca", "1a", 0, 0, 0], ["Ca", "1a", 0.2006, 0.4046, 0.7027], ["Ca", "1a", 0.4986, 1.0005, 0.5006], ["Ca", "1a", 0.7019, 0.4032, 0.2016], ["Ni", "1a", 0.3963, 0.7937, 0.8971], ["Co", "1a", 0.3041, 0.6094, 0.3045], ["Co", "1a", 0.8038, 0.6095, 0.8054], ["Co", "1a", 0.8964, 0.7947, 0.3975], ["Si", "1a", 0.0606, 0.5082, 0.0407], ["Si", "1a", 0.1421, 0.8975, 0.6623], ["Si", "1a", 0.235, 0.0814, 0.2536], ["Si", "1a", 0.4662, 0.3218, 0.9485], ["Si", "1a", 0.5582, 0.5078, 0.5413], ["Si", "1a", 0.6418, 0.8955, 0.1602], ["Si", "1a", 0.7327, 0.0819, 0.7548], ["Si", "1a", 0.9654, 0.3222, 0.4485], ["O", "1a", 0.0619, 0.6747, 0.9537], ["O", "1a", 0.0828, 0.5917, 0.1559], ["O", "1a", 0.1176, 0.8137, 0.547], ["O", "1a", 0.1467, 0.7322, 0.7497], ["O", "1a", 0.2331, 0.9086, 0.3372], ["O", "1a", 0.2699, 0.3331, 0.5174], ["O", "1a", 0.2897, 0.3692, 0.0361], ["O", "1a", 0.3347, 0.0909, 0.9069], ["O", "1a", 0.3673, 0.3123, 0.2948], ["O", "1a", 0.4122, 0.0336, 0.1663], ["O", "1a", 0.4294, 0.0732, 0.6855], ["O", "1a", 0.4663, 0.4975, 0.8661], ["O", "1a", 0.5565, 0.6742, 0.4545], ["O", "1a", 0.5827, 0.5902, 0.6568], ["O", "1a", 0.6171, 0.8139, 0.0446], ["O", "1a", 0.644, 0.7295, 0.2472], ["O", "1a", 0.7278, 0.9071, 0.8376], ["O", "1a", 0.7717, 0.334, 0.0167], ["O", "1a", 0.7885, 0.3701, 0.5359], ["O", "1a", 0.8326, 0.0914, 0.4073], ["O", "1a", 0.8673, 0.3122, 0.7966], ["O", "1a", 0.9104, 0.0338, 0.6677], ["O", "1a", 0.9306, 0.0702, 0.1845], ["O", "1a", 0.9674, 0.4956, 0.3652]], "relaxed_in": "r²SCAN+U (U = 2.4 eV on Ni and 2.3 eV on Co)", "starting_structure": "a calculated one from the Materials Project"}, "values": {"refractive_index_at_long_wavelengths": 1.72, "electronic_permittivity": 2.96, "refractive_index_at_589_nm": 1.74, "refractive_index_at_589_nm_by_polarisation": {"at 33° from a": 1.72, "at 47° from b": 1.74, "at 45° from c": 1.75}, "birefringence_at_long_wavelengths": 0.032, "birefringence_at_589_nm": 0.034, "abbe_number": 63, "onset_of_direct_absorption_at_1_per_μm_eV": 4.99, "onset_above_band_gap_eV": 0.24, "onset_of_direct_absorption_at_10_per_μm_eV": 7.16, "direct_absorption_at_589_nm_per_μm": 0, "efficiency_of_an_ideal_solar_cell_0.5_μm_thick_by_direct_absorption_percent": 0.0}, "ground_state": {"method": "r²SCAN+U", "program": "dft", "energy_above_hull_meV_per_atom": 0, "magnetic_order": "antiferromagnetic"}, "notes_on_the_results": {"notes": ["Every transition is moved up by 1.10 eV, which makes the least direct gap 4.77 eV, as in HSE06. That is also its band gap, to within 0.02 eV. The calculated cell, of 80 atoms, is nearly 4 copies of a smaller one, whose bands it folds together, so the least direct gap here may be an indirect gap of that smaller cell.", "The transition across r²SCAN+U's least direct gap is weak: its Kane energy 2|p|²/m is 0.01 eV, as a mean over polarisations. That is summed over the 3 transitions within about 0.03 eV of the lowest. The first transition at that point whose mean Kane energy is 1 eV or more lies 3.08 eV higher.", "Some polarisation reaches 1 per μm at 4.79 eV, but from 5.09 to 5.27 eV none does, and only at 5.33 eV do they all. The first polarisation lies at 13° from a and the last at 43° from c, 87° apart. In between, the strongest absorption falls back to 0.09 per μm, at 5.20 eV.", "Up to 12 eV, the mean ε₂, smoothed by 0.1 eV, has a peak of 3.6 at 11.4 eV.", "A weaker band lies below the main absorption, and the onset at 1 per μm may be either's."]}, "run_times": {"this_property": ["HSE06 single point with band energies (80 atoms, 6 k-points, bands at 7 k-points, spin-polarised): 4.3 min on 32 vCPUs (AMD EPYC).", "r²SCAN+U single point with independent-particle optics (80 atoms, 48 k-points, 570 bands, k·p interpolation between the k-points, spin-polarised): 9.0 min on 32 vCPUs (AMD EPYC).", "r²SCAN+U single point with independent-particle optics (80 atoms, 48 k-points, 1 k-point for the optics, 205 empty bands, spin-polarised): 21 min on 16 vCPUs (AMD EPYC).", "Together these used 13 vCPU-hours."]}}